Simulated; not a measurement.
{"material": "amorphous SiO₂/largely crystalline HfO₂ with an oxide layer of 50% Ba and 50% Tl, at 10.9×10¹⁴ cations/cm²", "family": "thinner and thicker dipole layers between amorphous silica and largely crystalline hafnia", "design": {"dopant": "Tl", "codopant": "Ba", "share": 50, "cations": 12}, "added_cations_1e14_per_cm2": {"Ba": 5.44, "Tl": 5.44}, "method": "Learned potentials made this structure. NEP89 quenched the two films, and PET-MAD relaxed them, and then, with every mass set to 25 u, melted the middle of the stack at 5000 K, held it at 3200 K for 4.5 ps, cooled it to 1400 K in 9 ps and then to 100 K, and relaxed it. r²SCAN at 500 eV (PAW, Γ point, dipole correction) then relaxed it for up to 12 steps, towards 0.12 eV/Å. Atoms tagged 0 stayed where the potentials put them, and those tagged 2 moved as one body. The undoped stacks' and crystalline oxides' values were calculated beforehand in the DFT code, with the same PAW files. A threshold shift is the vacuum step of a blank, which is the same stack with a layer of HfO₂, less this stack's. The blank's layer has as many cations as this one. What HSE06 adds to the blank is taken from a blank with eight. No cell was tested for whether bonds still join the silica to the hafnia.", "check_against_measurements": "At this dose the method failed its check. With La, Al and Y, mean shifts from the blank were 0.37 V off, where predicting no shift gives 0.29, though the three came out in the measured order. From the stack with no layer, which wasn't the check's zero, they were 0.20 V off. The measured values were interpolated or scaled from other doses, and the other elements and quantities are unchecked at this one. No measured shift was compared for Ba. No measured shift was compared for Tl.", "limits": "There is no silicon channel, gate metal or fixed charge, and the layer was put at the interface by hand. The potentials have no explicit long-range electrostatics. PET-MAD's energies favour large dipoles more than r²SCAN's do, so it probably exaggerates differences between layers. The slab's free faces can set its gap. The melt's height is fixed by an assumed volume for each oxide, which the added thickness mostly repeats.", "note": "This is one small glass. Its step scatters from glass to glass by 0.6 to 1.2 V, depending on the layer, so only the mean of many is a prediction. A state's shares are as the DFT code divides it among the atoms, and another division would give other shares.", "zero_of_the_shifts": "The blank only adds HfO₂ to HfO₂, which should shift nothing, yet its vacuum step lies 0.41 ± 0.05 V from that of the stack with no layer, for an unknown cause. So the zero of these shifts is unsure by about that much, and those from the blank were mostly more negative than the measured ones.", "threshold_shift_of_all_cells_V": {"mean": -1.543, "standard_error": 0.081, "cells": 124, "mean_from_the_stack_with_no_layer": -1.138}, "r2SCAN": {"vacuum_step_hafnia_less_silica_eV": 0.178, "slab_gap_eV": 3.121, "highest_filled_state_shares": {"O": 0.7, "Si": 0.0, "Hf": 0.02, "Tl": 0.26, "Ba": 0.02}, "lowest_empty_state_shares": {"O": 0.33, "Si": 0.02, "Hf": 0.02, "Tl": 0.55, "Ba": 0.08}, "threshold_shift_V": -2.203, "largest_force_left_eV_per_angstrom": 0.422, "dopants": {"Ba": {"effective_coordination_number": 5.55, "oxygen_bond_angstrom": 2.708, "share_of_its_oxygens_on_Si": 0.65, "share_of_its_oxygens_on_Hf": 0.43}, "Tl": {"effective_coordination_number": 2.68, "oxygen_bond_angstrom": 2.498, "share_of_its_oxygens_on_Si": 0.62, "share_of_its_oxygens_on_Hf": 0.38}}, "Si_O_Si_bridges": 41, "oxygens_on_one_Si": 14, "O_O_bonds": 0}, "structure_from_the_learned_potentials": {"cell_angstrom": [10.5, 10.5, 31.0], "elements": "O Si Si Si O O O Si O O O O O O O Si O O Si Si O O Si O O Si O O Si O Si O Si O Si O O O Si O O O O O Si Si O O O Si O O O O Si O O Si O O O O O Si O Si O Si Si Si O O O O O Hf O Hf O O Hf Hf Hf Hf Hf O O O Hf O O O O Hf O Hf O O O O O O O O O O O O O Hf O Hf Hf O Hf Hf O O O O Hf Hf O O O Hf O O Hf O Hf Hf Hf O O O Hf O O O O Hf O O O O Tl Ba Tl O Ba Ba O Tl Tl O O Tl Ba O Ba O Tl O Ba", "tags": "111010100110101011000100100011101000011111101111011010101000010100111010111121111111212121222221221212221222122122211111211122211122221122122121111111111111111111111", "positions_angstrom": [[1.503, 7.425, 12.985], [6.13, 8.618, 10.385], [0.138, 6.615, 12.573], [6.634, 8.382, 7.529], [3.019, 0.194, 16.413], [3.826, 2.789, 8.844], [7.911, 1.0, 15.707], [9.465, 2.589, 8.297], [0.504, 2.255, 7.833], [9.359, 7.624, 12.866], [0.186, 6.404, 10.935], [0.215, 10.23, 7.791], [9.392, 8.635, 10.467], [9.564, 5.928, 6.11], [5.024, 9.751, 10.63], [0.152, 10.073, 6.155], [0.225, 2.057, 12.405], [3.94, 3.922, 11.345], [8.408, 1.641, 5.86], [4.251, 2.934, 7.304], [5.741, 6.997, 7.531], [5.12, 0.432, 13.049], [5.97, 5.375, 7.452], [7.142, 5.053, 6.388], [7.123, 8.562, 11.663], [5.689, 0.572, 6.122], [8.088, 7.968, 6.986], [10.138, 7.206, 8.42], [0.433, 2.098, 10.841], [3.946, 7.593, 14.156], [6.68, 5.803, 10.169], [8.391, 1.663, 7.495], [3.254, 2.784, 10.395], [6.766, 9.087, 8.971], [2.854, 0.858, 6.168], [1.548, 0.157, 5.496], [4.211, 0.313, 5.452], [1.028, 0.781, 10.017], [9.63, 7.108, 9.936], [6.163, 5.145, 11.57], [5.688, 7.094, 10.101], [8.567, 2.013, 18.13], [1.672, 3.147, 10.461], [4.683, 4.481, 7.005], [8.745, 8.85, 11.952], [3.07, 7.741, 12.779], [4.558, 4.996, 13.724], [9.518, 2.443, 9.942], [3.076, 2.492, 6.243], [3.019, 1.523, 17.355], [10.484, 5.261, 13.373], [6.43, 4.784, 8.888], [8.22, 6.26, 10.098], [9.149, 4.119, 7.9], [4.147, 6.115, 14.97], [2.651, 0.53, 7.778], [3.743, 6.569, 11.82], [9.586, 7.378, 6.887], [9.504, 0.503, 5.462], [8.792, 3.213, 5.461], [6.974, 1.133, 5.272], [3.575, 1.334, 11.095], [6.045, 9.573, 6.616], [4.19, 10.491, 11.844], [5.433, 1.809, 7.159], [8.686, 4.574, 6.407], [8.816, 10.207, 12.726], [8.33, 2.355, 16.561], [4.598, 5.2, 12.105], [1.196, 0.878, 8.412], [9.741, 2.907, 15.825], [10.424, 8.464, 5.989], [8.381, 2.742, 21.943], [3.125, 0.279, 20.061], [1.423, 2.732, 22.056], [8.358, 6.751, 20.226], [10.14, 1.346, 23.913], [3.15, 4.137, 21.613], [4.861, 8.014, 22.134], [6.702, 0.316, 19.903], [4.864, 1.465, 20.292], [10.135, 4.192, 21.588], [10.122, 9.461, 21.578], [6.693, 9.464, 21.596], [6.64, 5.125, 25.302], [4.897, 5.265, 21.987], [4.892, 9.077, 25.666], [4.908, 2.706, 22.048], [4.892, 7.709, 24.196], [3.205, 2.843, 20.114], [3.136, 3.875, 23.716], [6.64, 6.593, 23.907], [10.144, 3.874, 23.719], [10.14, 5.124, 25.305], [3.138, 1.345, 23.911], [8.442, 1.574, 20.159], [4.888, 3.828, 25.666], [1.393, 9.074, 25.668], [6.501, 8.094, 20.097], [10.139, 6.593, 23.912], [8.392, 0.071, 21.753], [1.392, 3.827, 25.678], [1.39, 1.016, 25.728], [8.39, 1.02, 25.727], [1.379, 0.018, 21.835], [8.387, 6.272, 25.725], [6.647, 3.872, 23.719], [4.891, 1.018, 25.72], [8.342, 5.263, 21.723], [4.891, 2.459, 24.195], [6.648, 9.122, 23.713], [1.419, 1.482, 20.336], [1.39, 7.708, 24.193], [1.389, 6.27, 25.726], [8.391, 7.711, 24.194], [1.4, 6.774, 20.261], [6.515, 2.85, 20.006], [10.128, 8.102, 20.084], [1.423, 5.259, 21.712], [1.431, 7.995, 21.996], [10.14, 10.371, 25.299], [3.128, 9.411, 21.585], [10.26, 2.895, 20.07], [2.724, 5.707, 15.534], [3.142, 6.594, 23.911], [6.643, 10.374, 25.298], [10.142, 9.123, 23.712], [10.151, 0.364, 20.008], [6.63, 4.112, 21.582], [8.358, 8.001, 21.99], [1.39, 2.461, 24.202], [8.392, 2.463, 24.2], [3.14, 10.37, 25.298], [8.396, 3.828, 25.677], [3.264, 8.063, 20.03], [10.123, 5.568, 19.996], [3.139, 5.123, 25.303], [6.644, 1.345, 23.908], [3.115, 2.856, 16.366], [4.892, 6.27, 25.728], [8.394, 9.077, 25.669], [4.884, 6.74, 20.609], [3.14, 9.122, 23.711], [6.48, 5.566, 19.985], [3.306, 5.549, 19.964], [8.299, 7.016, 18.198], [7.834, 6.021, 16.029], [10.208, 0.46, 14.669], [6.718, 1.584, 10.13], [4.933, 0.009, 21.771], [0.581, 4.145, 17.898], [1.784, 3.725, 14.287], [5.275, 6.306, 16.08], [8.594, 3.727, 13.444], [6.707, 9.326, 17.954], [4.517, 1.57, 18.13], [1.319, 6.85, 18.248], [6.581, 9.162, 14.237], [3.107, 8.279, 17.291], [3.144, 9.286, 12.262], [5.124, 4.203, 18.021], [7.112, 3.446, 16.377], [10.087, 8.435, 17.694], [1.663, 1.701, 18.245], [5.376, 1.693, 15.334]]}, "structure_after_r2SCAN": {"cell_angstrom": [10.5, 10.5, 31.0], "elements": "O Si Si Si O O O Si O O O O O O O Si O O Si Si O O Si O O Si O O Si O Si O Si O Si O O O Si O O O O O Si Si O O O Si O O O O Si O O Si O O O O O Si O Si O Si Si Si O O O O O Hf O Hf O O Hf Hf Hf Hf Hf O O O Hf O O O O Hf O Hf O O O O O O O O O O O O O Hf O Hf Hf O Hf Hf O O O O Hf Hf O O O Hf O O Hf O Hf Hf Hf O O O Hf O O O O Hf O O O O Tl Ba Tl O Ba Ba O Tl Tl O O Tl Ba O Ba O Tl O Ba", "tags": "111010100110101011000100100011101000011111101111011010101000010100111010111121111111212121222221221212221222122122211111211122211122221122122121111111111111111111111", "positions_angstrom": [[1.366, 7.404, 12.989], [6.049, 8.636, 10.334], [-0.049, 6.673, 12.611], [6.634, 8.382, 7.529], [1.942, 0.012, 15.923], [3.826, 2.789, 8.844], [7.261, 0.954, 15.028], [9.465, 2.589, 8.297], [0.504, 2.255, 7.833], [9.226, 7.743, 12.845], [0.059, 6.41, 10.981], [0.215, 10.23, 7.791], [9.347, 8.677, 10.423], [9.564, 5.928, 6.11], [4.82, 9.64, 10.473], [0.152, 10.073, 6.155], [0.212, 2.042, 12.37], [3.899, 3.949, 11.326], [8.408, 1.641, 5.86], [4.251, 2.934, 7.304], [5.741, 6.997, 7.531], [5.051, 0.253, 12.883], [5.97, 5.375, 7.452], [7.142, 5.053, 6.388], [7.037, 8.655, 11.604], [5.689, 0.572, 6.122], [8.088, 7.968, 6.986], [10.138, 7.206, 8.42], [0.422, 2.082, 10.813], [3.756, 7.65, 14.069], [6.633, 5.844, 10.135], [8.391, 1.663, 7.495], [3.251, 2.787, 10.371], [6.766, 9.087, 8.971], [2.854, 0.858, 6.168], [1.548, 0.157, 5.496], [4.211, 0.313, 5.452], [1.034, 0.768, 10.008], [9.582, 7.146, 9.929], [6.097, 5.216, 11.536], [5.61, 7.106, 10.064], [7.453, 1.552, 17.633], [1.663, 3.143, 10.458], [4.683, 4.481, 7.005], [8.65, 8.942, 11.879], [2.902, 7.774, 12.684], [4.49, 5.114, 13.634], [9.534, 2.437, 9.927], [3.076, 2.492, 6.243], [1.99, 1.363, 16.853], [10.243, 5.348, 13.446], [6.43, 4.784, 8.888], [8.155, 6.334, 10.039], [9.149, 4.119, 7.9], [3.969, 6.181, 14.85], [2.651, 0.53, 7.778], [3.587, 6.595, 11.726], [9.586, 7.378, 6.887], [9.504, 0.503, 5.462], [8.792, 3.213, 5.461], [6.974, 1.133, 5.272], [3.52, 1.344, 11.07], [6.045, 9.573, 6.616], [4.07, 10.416, 11.692], [5.433, 1.809, 7.159], [8.686, 4.574, 6.407], [8.755, 10.356, 12.564], [7.448, 2.164, 16.148], [4.528, 5.28, 12.021], [1.196, 0.878, 8.412], [8.882, 2.876, 15.719], [10.424, 8.464, 5.989], [7.367, 2.7, 21.4], [2.093, 0.211, 19.532], [0.386, 2.697, 21.49], [7.376, 6.7, 19.759], [9.118, 1.314, 23.373], [2.128, 4.069, 21.059], [3.851, 7.969, 21.582], [5.624, 0.224, 19.406], [3.828, 1.392, 19.784], [9.117, 4.108, 21.028], [9.111, 9.411, 21.076], [5.634, 9.404, 21.081], [5.618, 5.093, 24.762], [3.88, 5.209, 21.437], [3.869, 9.045, 25.126], [3.858, 2.664, 21.482], [3.869, 7.677, 23.656], [2.143, 2.792, 19.524], [2.113, 3.843, 23.176], [5.617, 6.561, 23.367], [9.121, 3.842, 23.179], [9.117, 5.092, 24.765], [2.116, 1.314, 23.371], [7.4, 1.454, 19.676], [3.865, 3.796, 25.126], [0.37, 9.042, 25.128], [5.458, 8.033, 19.559], [9.117, 6.562, 23.372], [7.353, 0.006, 21.232], [0.37, 3.795, 25.138], [0.367, 0.984, 25.188], [7.367, 0.988, 25.187], [0.36, -0.018, 21.322], [7.364, 6.24, 25.185], [5.625, 3.84, 23.179], [3.869, 0.986, 25.18], [7.339, 5.212, 21.201], [3.868, 2.427, 23.655], [5.625, 9.09, 23.173], [0.372, 1.406, 19.813], [0.367, 7.676, 23.653], [0.366, 6.238, 25.186], [7.368, 7.679, 23.654], [0.386, 6.735, 19.759], [5.498, 2.776, 19.474], [9.15, 8.044, 19.584], [0.406, 5.211, 21.143], [0.414, 7.953, 21.465], [9.118, 10.339, 24.759], [2.103, 9.361, 21.069], [9.218, 2.823, 19.479], [2.575, 5.634, 15.395], [2.119, 6.562, 23.371], [5.62, 10.342, 24.758], [9.12, 9.091, 23.172], [9.135, 0.272, 19.496], [5.626, 4.056, 21.044], [7.332, 7.95, 21.438], [0.367, 2.429, 23.662], [7.37, 2.431, 23.66], [2.117, 10.338, 24.758], [7.373, 3.796, 25.137], [2.237, 7.993, 19.522], [9.1, 5.51, 19.441], [2.116, 5.091, 24.763], [5.621, 1.313, 23.368], [2.01, 2.623, 15.76], [3.869, 6.239, 25.188], [7.371, 9.045, 25.129], [3.868, 6.666, 20.08], [2.117, 9.09, 23.171], [5.504, 5.51, 19.45], [2.301, 5.48, 19.391], [7.338, 7.205, 17.727], [7.342, 5.876, 15.87], [10.076, 0.692, 14.719], [7.188, 1.414, 11.56], [3.885, -0.028, 21.272], [-0.106, 4.16, 17.412], [1.778, 3.878, 13.614], [5.004, 6.382, 16.034], [8.178, 3.933, 13.584], [5.728, 9.114, 17.514], [3.471, 1.46, 17.596], [0.324, 6.836, 17.712], [6.832, 9.174, 14.458], [2.204, 8.117, 16.856], [2.935, 9.297, 12.126], [4.212, 4.111, 17.512], [6.181, 3.188, 15.961], [9.218, 8.587, 17.254], [0.601, 1.537, 17.674], [4.566, 1.242, 15.183]]}, "run_times": ["melt and quench of 2 cells with the learned potential PET-MAD, 64 runs (165 atoms): 3,746 to 5,618 s each on 4 vCPUs (AMD EPYC).", "r²SCAN relaxation, 124 runs (165 atoms): 135 to 843 s each on 16 vCPUs (AMD EPYC, Intel Xeon).", "HSE06 single point, 4 runs (165 atoms): 507 to 550 s each on 16 vCPUs (AMD EPYC)."]}